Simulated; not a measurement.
{"material": "amorphous Sb₇Se₇₂Te₂₁", "family": "selector and phase-change alloys", "design": {"base": "Se", "second": "Te", "second_percent": 21, "third": "Sb", "third_percent": 7, "fourth": null, "fourth_percent": 0}, "nominal_atomic_percent": {"Sb": 7.0, "Se": 72.0, "Te": 21.0}, "method": "One cell of this glass. A learned potential (a NEP) made a melt of about 100 atoms at 1400 K. The DFT code then cooled it on r²SCAN+rVV10's own forces, from 1200 to 300 K at 14 K/ps under 0.3 GPa, at Γ, with large-core PAW datasets, a cutoff of 300 eV, a smearing of 0.15 eV, steps of 10 fs and a loose convergence of the electrons. It then relaxed the atoms and the volume at 0 K, with its usual datasets. One cell's values scatter about the glass's. The load was chosen to bring six trial glasses near their measured densities when a learned potential cooled them. So fast a quench leaves more disorder than a real glass has, and the composition may really crystallise or unmix. The DFT code calculated the cells in r²SCAN+rVV10 at Γ, without spin. A cell counts as relaxed if no force is over 0.15 eV/Å. A learned potential proposes how the ions follow a strain or a field, and directions in which it slides are pinned. That can leave one cell's modulus a fifth too high. The moduli are Voigt's averages, an upper bound. Neighbours are counted within 0.4 Å of the sum of their covalent radii but not across four-membered rings, and their means are over the atoms. The mean bond length averages each kind of bond's median. The formation energy is from the elements' crystals, in the same build and at the same cutoff but on their own k-meshes, with no correction. The electrons' responses are plain r²SCAN's. ε∞ and the Born charges are by perturbation theory, on a shifted 2×2×2 mesh. The spectrum is the DFT code's, of independent electrons on a 2×2×2 mesh, with the empty bands raised by HSE06's shift. Tauc's line is fitted where α is 100,000 to 400,000 per cm. The index is at 1550 nm, from that spectrum alone. The index leaves out the defects' absorption, below the Tauc gap or under 0.25 eV in r²SCAN. From that cut up to the foot of the range of Tauc's fit, or to 0.2 eV above the cut if that is higher, ε₂ is capped by a curve of Tauc's form, (1 − cut/E)², which is scaled to meet the spectrum there, so that ε₂ falls to zero with no step. That shape is a choice. The cut, and the share of ε₂ that the cap keeps, are the whole glass's. A nearly gapless cell's index can be a fifth from the others'. In plain r²SCAN this cell's gap is 0.74 eV at Γ, but 0.62 eV on the spectrum's mesh, so a gap at Γ overstates its band gap.", "check_against_measurements": "None of these values has been checked against measurements.", "atoms_in_the_cell": {"Sb": 8, "Se": 73, "Te": 21}, "density_g_per_cm3": 4.824, "youngs_modulus_gpa": null, "mean_coordination": 2.196, "mean_bond_length_angstrom": 2.525, "formation_energy_ev_per_atom": 0.032, "static_dielectric_constant": 16.909, "refractive_index": 3.161, "tauc_gap_ev": 1.262, "bulk_modulus_gpa": null, "shear_modulus_gpa": null, "electronic_dielectric_constant": 10.007, "hse06_gap_between_levels_at_gamma_ev": 1.069, "failures": [], "structure_relaxed_by_dft": {"cubic_cell_side_angstrom": 14.8, "positions_angstrom": {"Sb": [[13.741, 14.24, 10.707], [14.796, 8.061, 7.962], [5.241, 6.396, 6.524], [6.728, 12.937, 2.09], [10.549, 13.559, 9.428], [11.822, 5.203, 10.253], [4.652, 8.888, 0.116], [7.452, 5.673, 2.541]], "Se": [[11.209, 13.061, 5.767], [4.969, 5.336, 9.973], [13.96, 2.014, 0.734], [1.56, 1.073, 9.07], [0.171, 4.056, 6.523], [5.218, 7.161, 2.389], [1.223, 11.762, 13.713], [0.378, 0.458, 7.108], [0.806, 5.962, 9.59], [8.256, 1.381, 3.028], [0.477, 11.47, 8.567], [9.144, 8.199, 10.869], [1.814, 6.044, 3.418], [3.547, 6.577, 14.377], [9.903, 9.625, 9.138], [4.403, 10.225, 6.657], [12.354, 4.552, 2.652], [7.663, 11.312, 5.395], [7.21, 4.916, 13.51], [11.149, 2.095, 5.118], [3.283, 14.408, 4.929], [0.175, 3.818, 12.629], [1.932, 4.891, 7.827], [6.645, 3.896, 0.804], [8.566, 8.111, 0.101], [0.936, 0.154, 12.274], [10.159, 11.532, 14.728], [6.13, 3.333, 9.507], [7.286, 7.568, 5.317], [7.223, 14.725, 9.925], [14.799, 1.698, 3.121], [8.134, 13.11, 8.475], [9.494, 5.094, 9.184], [9.097, 0.929, 5.143], [8.085, 3.241, 12.246], [0.543, 9.688, 4.798], [0.146, 7.469, 12.52], [13.511, 14.741, 3.926], [1.238, 11.907, 4.905], [10.598, 3.348, 12.36], [2.482, 12.034, 9.652], [8.071, 4.66, 6.257], [2.457, 3.821, 12.047], [5.348, 0.31, 1.725], [11.789, 1.228, 0.621], [13.286, 9.565, 5.983], [5.594, 12.275, 13.744], [5.017, 0.953, 12.454], [5.051, 2.29, 7.669], [8.913, 14.334, 1.648], [8.358, 14.195, 11.96], [6.108, 7.108, 8.891], [11.206, 11.739, 11.202], [1.965, 4.181, 1.954], [14.267, 9.758, 9.867], [14.753, 12.846, 3.118], [13.252, 1.95, 10.391], [11.862, 12.041, 7.789], [12.505, 6.648, 7.906], [6.572, 13.29, 4.693], [4.074, 13.576, 12.509], [12.179, 11.586, 1.157], [8.768, 10.148, 1.264], [3.628, 11.871, 1.897], [3.388, 8.191, 6.076], [12.118, 13.437, 12.606], [3.74, 9.676, 12.451], [6.793, 8.564, 13.417], [12.265, 7.699, 0.8], [10.26, 7.552, 3.943], [10.919, 4.926, 14.018], [3.482, 2.734, 2.985], [14.763, 5.698, 14.024]], "Te": [[6.481, 3.834, 4.446], [2.844, 7.345, 12.063], [3.904, 0.19, 8.578], [3.72, 2.544, 13.904], [12.554, 8.415, 3.363], [6.277, 9.247, 3.649], [2.964, 14.354, 2.33], [13.423, 9.758, 14.642], [1.381, 10.554, 1.122], [4.155, 10.14, 9.205], [12.061, 1.951, 8.021], [14.434, 5.932, 4.727], [0.25, 14.079, 14.54], [10.527, 3.4, 1.343], [10.524, 8.136, 7.132], [1.916, 1.796, 5.404], [7.702, 11.771, 12.305], [10.075, 11.253, 4.445], [9.545, 2.516, 9.059], [10.476, 4.742, 4.673], [11.35, 7.468, 11.887]]}}, "notes_on_the_results": {"why_null": "Values of youngs_modulus_gpa, bulk_modulus_gpa and shear_modulus_gpa that aren't known to be sound are left out."}, "run_times": ["melt and quench on a learned NEP in LAMMPS, and an anneal on PET-MAD-S 1.6, of which only 4 hot melts are used here, 6 runs (98 to 102 atoms): 810 to 1,096 s each on 4 vCPUs (AMD EPYC).", "r²SCAN+rVV10 dynamics in the DFT code, for one of a quench's four stages, 16 runs (98 to 102 atoms): 191 to 331 s each on one H100.", "r²SCAN+rVV10 relaxation, 4 runs (98 to 102 atoms): 144 to 240 s each on 8 vCPUs (AMD EPYC).", "r²SCAN optical spectrum and HSE06 levels in the DFT code, 4 runs (98 to 102 atoms): 105 to 389 s each on 16 vCPUs (AMD EPYC, Intel Xeon).", "r²SCAN+rVV10 elastic constants in the DFT code, with the ions' moves proposed by the learned potential PET-MAD-S 1.6, 4 runs (98 to 102 atoms): 380 to 549 s each on 16 vCPUs (AMD EPYC, Intel Xeon).", "r²SCAN response to a field in the DFT code, 4 runs (98 to 102 atoms): 21 to 27 s each on one H100.", "r²SCAN+rVV10 force constants in the DFT code, along moves proposed by the learned potential PET-MAD-S 1.6, 4 runs (98 to 102 atoms): 130 to 354 s each on 16 vCPUs (AMD EPYC, Intel Xeon)."]}